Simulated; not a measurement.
{"series": "A free film of monoclinic (P2₁/c) ZrO2 with (110) faces, 8 layers of cations thick, at its crystal's own lattice, with n × (O added as a peroxide) on each face of the cell", "what_changes": "the number n", "about": "These values are gathered from the members' own records, and the series may have further members that aren't given here. A pair of members is compared in the methods that have both. The methods disagree on it if two put it in opposite orders, each by more than any stated margin, and it's otherwise too close to tell if one is within that margin. Signs are counted likewise. A percentage is null where the mean size is within the margin. Agreement between methods doesn't show that they're right.", "quantities": [{"quantity": "the mean surface energy of its two faces, against free O2 at 0 K, in J/m²", "methods_and_checks": ["Single points, in VASP unless another code is named, on r²SCAN+rVV10 structures that the learned potential PET-MAD searched, at 0 K with static nuclei. One-shot HSE06 is HSE06's energy and levels on r²SCAN+rVV10's orbitals, without self-consistency. It hasn't been checked against measurements. A search with twice the effort, from another seed, found a lower form, by over 0.02 J/m², in 3 of 34 films with an ending or moved ions that keep their phase. The largest gain was 0.09 J/m², or 8% of their mean surface energy. The records give the forms so found, but a film with no such start may have missed as much."], "members": [{"member": "n = 1", "r²SCAN+rVV10": 1.747, "r²SCAN": 1.577, "PBEsol": 1.418, "LDA": 1.484, "one-shot HSE06": 1.536, "HSE06": 1.53}, {"member": "n = 3", "r²SCAN+rVV10": 2.237, "r²SCAN": 2.161, "PBEsol": 1.844, "LDA": 1.651, "one-shot HSE06": 2.221}], "agreement": {"margin": 0.02, "all methods": {"on_each_member's_sign": {"agree": 2, "disagree": 0}, "on_each_pair's_order": {"agree": 1, "disagree": 0}}, "r²SCAN against r²SCAN+rVV10": {"on_each_member's_sign": {"agree": 2, "disagree": 0}, "on_each_pair's_order": {"agree": 1, "disagree": 0}, "mean_difference": -0.123, "mean_absolute_difference_as_percent_of_the_mean_size": 6.2, "mean_absolute_difference_in_changes_between_members_as_percent_of_their_mean_size": 19.2}, "PBEsol against r²SCAN+rVV10": {"on_each_member's_sign": {"agree": 2, "disagree": 0}, "on_each_pair's_order": {"agree": 1, "disagree": 0}, "mean_difference": -0.361, "mean_absolute_difference_as_percent_of_the_mean_size": 18.1, "mean_absolute_difference_in_changes_between_members_as_percent_of_their_mean_size": 13.1}, "LDA against r²SCAN+rVV10": {"on_each_member's_sign": {"agree": 2, "disagree": 0}, "on_each_pair's_order": {"agree": 1, "disagree": 0}, "mean_difference": -0.425, "mean_absolute_difference_as_percent_of_the_mean_size": 21.3, "mean_absolute_difference_in_changes_between_members_as_percent_of_their_mean_size": 65.9}, "one-shot HSE06 against r²SCAN+rVV10": {"on_each_member's_sign": {"agree": 2, "disagree": 0}, "on_each_pair's_order": {"agree": 1, "disagree": 0}, "mean_difference": -0.114, "mean_absolute_difference_as_percent_of_the_mean_size": 5.7, "mean_absolute_difference_in_changes_between_members_as_percent_of_their_mean_size": 39.8}}}, {"quantity": "the film's energy over the compound's usual crystal, against free O2 at 0 K, in meV per cation", "methods_and_checks": ["Single points, in VASP unless another code is named, on r²SCAN+rVV10 structures that the learned potential PET-MAD searched, at 0 K with static nuclei. One-shot HSE06 is HSE06's energy and levels on r²SCAN+rVV10's orbitals, without self-consistency. It hasn't been checked against measurements. A search with twice the effort, from another seed, found a lower form, by over 0.02 J/m², in 3 of 34 films with an ending or moved ions that keep their phase. The largest gain was 0.09 J/m², or 8% of their mean surface energy. The records give the forms so found, but a film with no such start may have missed as much."], "members": [{"member": "n = 1", "r²SCAN+rVV10": 525.2, "r²SCAN": 474.2, "PBEsol": 426.3, "LDA": 446.3, "one-shot HSE06": 461.7, "HSE06": 459.9}, {"member": "n = 3", "r²SCAN+rVV10": 672.6, "r²SCAN": 649.7, "PBEsol": 554.5, "LDA": 496.3, "one-shot HSE06": 667.7}], "agreement": {"margin": 3.0, "all methods": {"on_each_member's_sign": {"agree": 2, "disagree": 0}, "on_each_pair's_order": {"agree": 1, "disagree": 0}}, "r²SCAN against r²SCAN+rVV10": {"on_each_member's_sign": {"agree": 2, "disagree": 0}, "on_each_pair's_order": {"agree": 1, "disagree": 0}, "mean_difference": -37.0, "mean_absolute_difference_as_percent_of_the_mean_size": 6.2, "mean_absolute_difference_in_changes_between_members_as_percent_of_their_mean_size": 19.1}, "PBEsol against r²SCAN+rVV10": {"on_each_member's_sign": {"agree": 2, "disagree": 0}, "on_each_pair's_order": {"agree": 1, "disagree": 0}, "mean_difference": -109.0, "mean_absolute_difference_as_percent_of_the_mean_size": 18.1, "mean_absolute_difference_in_changes_between_members_as_percent_of_their_mean_size": 13.0}, "LDA against r²SCAN+rVV10": {"on_each_member's_sign": {"agree": 2, "disagree": 0}, "on_each_pair's_order": {"agree": 1, "disagree": 0}, "mean_difference": -128.0, "mean_absolute_difference_as_percent_of_the_mean_size": 21.3, "mean_absolute_difference_in_changes_between_members_as_percent_of_their_mean_size": 66.1}, "one-shot HSE06 against r²SCAN+rVV10": {"on_each_member's_sign": {"agree": 2, "disagree": 0}, "on_each_pair's_order": {"agree": 1, "disagree": 0}, "mean_difference": -34.2, "mean_absolute_difference_as_percent_of_the_mean_size": 5.7, "mean_absolute_difference_in_changes_between_members_as_percent_of_their_mean_size": 39.8}}}, {"quantity": "the film's gap, in eV", "methods_and_checks": ["Single points, in VASP unless another code is named, on r²SCAN+rVV10 structures that the learned potential PET-MAD searched, at 0 K with static nuclei. One-shot HSE06 is HSE06's energy and levels on r²SCAN+rVV10's orbitals, without self-consistency. The crystals' ionisation energies in HSE06, one-shot or self-consistent, against 9 from photoemission on oxides and GaN: 7% off on average (our mark is 10%), and 3 are too large in size; the changes between them are 71% off (mark 50%), and 24 of 27 go the right way. This missed our marks. A search with twice the effort, from another seed, found a lower form, by over 0.02 J/m², in 3 of 34 films with an ending or moved ions that keep their phase. The largest gain was 0.09 J/m², or 8% of their mean surface energy. The records give the forms so found, but a film with no such start may have missed as much. One-shot gaps are wider than self-consistent ones by 10% in TiO2, 32% in CeO2, and within 5% of them in our other compounds that had both."], "members": [{"member": "n = 1", "r²SCAN+rVV10": 3.8, "one-shot HSE06": 5.14, "HSE06": 5.03}, {"member": "n = 3", "r²SCAN+rVV10": 3.33, "one-shot HSE06": 4.66}], "agreement": {"margin": 0.05, "all methods": {"on_each_member's_sign": {"agree": 2, "disagree": 0}, "on_each_pair's_order": {"agree": 1, "disagree": 0}}, "one-shot HSE06 against r²SCAN+rVV10": {"on_each_member's_sign": {"agree": 2, "disagree": 0}, "on_each_pair's_order": {"agree": 1, "disagree": 0}, "mean_difference": 1.33, "mean_absolute_difference_as_percent_of_the_mean_size": 37.4, "mean_absolute_difference_in_changes_between_members_as_percent_of_their_mean_size": 2.1}}}, {"quantity": "the crystal's ionisation energy through the film's faces, as their mean, in eV", "methods_and_checks": ["Single points, in VASP unless another code is named, on r²SCAN+rVV10 structures that the learned potential PET-MAD searched, at 0 K with static nuclei. One-shot HSE06 is HSE06's energy and levels on r²SCAN+rVV10's orbitals, without self-consistency. The crystals' ionisation energies in HSE06, one-shot or self-consistent, against 9 from photoemission on oxides and GaN: 7% off on average (our mark is 10%), and 3 are too large in size; the changes between them are 71% off (mark 50%), and 24 of 27 go the right way. This missed our marks. A search with twice the effort, from another seed, found a lower form, by over 0.02 J/m², in 3 of 34 films with an ending or moved ions that keep their phase. The largest gain was 0.09 J/m², or 8% of their mean surface energy. The records give the forms so found, but a film with no such start may have missed as much. One-shot gaps are wider than self-consistent ones by 10% in TiO2, 32% in CeO2, and within 5% of them in our other compounds that had both."], "members": [{"member": "n = 1", "r²SCAN+rVV10": 6.57, "one-shot HSE06": 7.3, "HSE06": 7.25}, {"member": "n = 3", "r²SCAN+rVV10": 7.89, "one-shot HSE06": 8.62}], "agreement": {"margin": 0.05, "all methods": {"on_each_member's_sign": {"agree": 2, "disagree": 0}, "on_each_pair's_order": {"agree": 1, "disagree": 0}}, "one-shot HSE06 against r²SCAN+rVV10": {"on_each_member's_sign": {"agree": 2, "disagree": 0}, "on_each_pair's_order": {"agree": 1, "disagree": 0}, "mean_difference": 0.73, "mean_absolute_difference_as_percent_of_the_mean_size": 10.1, "mean_absolute_difference_in_changes_between_members_as_percent_of_their_mean_size": 0.0}}}, {"quantity": "the energy of the change from the bare film, against free O2 at 0 K, in eV for each (O added as a peroxide)", "methods_and_checks": ["Single points, in VASP unless another code is named, on r²SCAN+rVV10 structures that the learned potential PET-MAD searched, at 0 K with static nuclei. One-shot HSE06 is HSE06's energy and levels on r²SCAN+rVV10's orbitals, without self-consistency. It hasn't been checked against measurements. A search with twice the effort, from another seed, found a lower form, by over 0.02 J/m², in 3 of 34 films with an ending or moved ions that keep their phase. The largest gain was 0.09 J/m², or 8% of their mean surface energy. The records give the forms so found, but a film with no such start may have missed as much."], "members": [{"member": "n = 1", "r²SCAN+rVV10": 0.085, "r²SCAN": 0.205, "PBEsol": 0.108, "LDA": -0.19, "one-shot HSE06": 0.392, "HSE06": 0.382}, {"member": "n = 3", "r²SCAN+rVV10": 0.421, "r²SCAN": 0.536, "PBEsol": 0.378, "LDA": 0.07, "one-shot HSE06": 0.68}], "agreement": {"margin": 0.03, "all methods": {"on_each_member's_sign": {"agree": 1, "disagree": 1}, "on_each_pair's_order": {"agree": 1, "disagree": 0}}, "r²SCAN against r²SCAN+rVV10": {"on_each_member's_sign": {"agree": 2, "disagree": 0}, "on_each_pair's_order": {"agree": 1, "disagree": 0}, "mean_difference": 0.118, "mean_absolute_difference_as_percent_of_the_mean_size": 46.4, "mean_absolute_difference_in_changes_between_members_as_percent_of_their_mean_size": 1.5}, "PBEsol against r²SCAN+rVV10": {"on_each_member's_sign": {"agree": 2, "disagree": 0}, "on_each_pair's_order": {"agree": 1, "disagree": 0}, "mean_difference": -0.01, "mean_absolute_difference_as_percent_of_the_mean_size": 13.0, "mean_absolute_difference_in_changes_between_members_as_percent_of_their_mean_size": 19.6}, "LDA against r²SCAN+rVV10": {"on_each_member's_sign": {"agree": 1, "disagree": 1}, "on_each_pair's_order": {"agree": 1, "disagree": 0}, "mean_difference": -0.313, "mean_absolute_difference_as_percent_of_the_mean_size": 123.7, "mean_absolute_difference_in_changes_between_members_as_percent_of_their_mean_size": 22.6}, "one-shot HSE06 against r²SCAN+rVV10": {"on_each_member's_sign": {"agree": 2, "disagree": 0}, "on_each_pair's_order": {"agree": 1, "disagree": 0}, "mean_difference": 0.283, "mean_absolute_difference_as_percent_of_the_mean_size": 111.9, "mean_absolute_difference_in_changes_between_members_as_percent_of_their_mean_size": 14.3}}}, {"quantity": "the mean surface stress, in N/m", "methods_and_checks": ["Single points, in VASP unless another code is named, on r²SCAN+rVV10 structures that the learned potential PET-MAD searched, at 0 K with static nuclei. One-shot HSE06 is HSE06's energy and levels on r²SCAN+rVV10's orbitals, without self-consistency. It hasn't been checked against measurements. A search with twice the effort, from another seed, found a lower form, by over 0.02 J/m², in 3 of 34 films with an ending or moved ions that keep their phase. The largest gain was 0.09 J/m², or 8% of their mean surface energy. The records give the forms so found, but a film with no such start may have missed as much."], "members": [{"member": "n = 1", "r²SCAN+rVV10": 0.62}, {"member": "n = 3", "r²SCAN+rVV10": -2.25}]}]}